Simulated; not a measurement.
{"formula": "RbKF6", "space_group": "C2/m", "property": "relaxed structure and formation energy", "method": {"name": "r²SCAN", "program": "dft", "known_error": "On oxides and halides in our tests, it missed measured formation enthalpies by 0.07 eV per atom and volumes by 1% on average. Its competing phases and elements may have used any of our builds. Put on one zero, their energies agreed within 0.13 meV per atom in nine of ten, but about one magnetic run in fifty ended in another state."}, "notes": ["The hull is built from a list of measured and predicted phases of these elements, in the same method. Most of those were relaxed by a learned potential and then loosely by DFT, which in a few left the potential's cell as it was.", "A label such as F1 counts that element's sites, in the structure's order.", "The formation energy is relative to bcc Rb, bcc K and F₂ molecules.", "Where the moments lie on non-metals, the gap in r²SCAN can be far narrower than a hybrid functional's.", "r²SCAN can choose the wrong magnetic order, or give one to a crystal that really has none."], "caution": "Some of these results are doubtful; see the notes after them.", "values": {"formation_energy_eV_per_atom": -1.492, "energy_above_hull_meV_per_atom": 75, "cohesive_energy_eV_per_atom": 2.35, "band_gap_eV": 1.06, "gap_is_direct": true, "least_direct_gap_eV": 1.06, "density_g_per_cm3": 2.52, "volume_Å3_per_atom": 19.63, "magnetic_order": "ferrimagnetic", "kind_of_order_is_decided_in_this_method": false, "net_moment_μB_per_formula_unit": 0.0, "dimensions_of_bonding": 3, "is_polar": false, "nearest_neighbours_Å": {"F–F": 1.82, "K–F": 2.61, "Rb–F": 2.73}, "neighbours": {"Rb": "10 F (2 at 2.73, 4 at 2.84 and 4 at 3.30 Å) [4 more F at 3.89 Å]", "K": "10 F (2 at 2.61, 4 at 2.69 and 4 at 3.27 Å) [4 more F at 3.80 Å]", "F1": "2 F at 1.91 Å (177° apart), 1 K at 2.61 Å and 1 Rb at 2.73 Å", "F2": "1 F at 1.82 Å, 2 K at 2.69 and 3.27 Å and 2 Rb at 2.84 and 3.30 Å"}, "lowest_mixture_of_other_formulas": [{"formula": "KF3", "space_group": "Pnma", "share_of_atoms": 0.5, "formation_energy_eV_per_atom": -1.571, "structure_is_by_analogy": true}, {"formula": "RbF3", "space_group": "R-3m", "share_of_atoms": 0.5, "formation_energy_eV_per_atom": -1.562, "structure_is_from": "our own calculations"}], "energy_above_that_mixture_meV_per_atom": 75}, "structure": {"cell": {"a": 7.451, "b": 5.644, "c": 7.472, "beta": 88.65}, "sites": [["Rb", "2a", 0, 0, 0], ["K", "2d", 0, 0.5, 0.5], ["F", "4i", 0.2498, 0, 0.2621], ["F", "8j", 0.2557, 0.1617, 0.7403]], "relaxed_in": "r²SCAN", "before_relaxation": {"source": "a calculated one from the Alexandria database", "space_group": "C2/m", "cell": {"a": 7.536, "b": 5.634, "c": 7.603, "beta": 90.89}, "sites": [["Rb", "2a", 0, 0, 0], ["K", "2d", 0, 0.5, 0.5], ["F", "4i", 0.2894, 0, 0.2276], ["F", "8j", 0.2314, 0.1527, 0.7233]]}}, "notes_on_the_results": {"notes": ["DFT reaches this structure both by itself and after a learned potential has taken the relaxation's first steps. No distortion of lower symmetry was looked for, except any that an order of spins or orbitals brings, so the crystal may be unstable against one.", "The lowest orders that were compared lie within 1 meV per magnetic atom of each other, so in this method the crystal would order only below about 10 K, if at all, unless other pairs of spins couple more strongly.", "Another structure of this formula, one from Alexandria in space group C2/m too, with much the same sites, lies 9 meV per atom above the crystal.", "The magnetic order is undecided, since the lowest states are too close to rank with confidence.", "The band gap is direct, at the zone-boundary point k = (0.5, 0.5, 0.5). Both edges of the gap belong to the spin of the negative moments. Here k is in the reciprocal axes of the conventional cell."]}, "run_times": {"relaxation_and_ground_state": ["The learned potential PET-MAD, first guess at the structure, which DFT may not use (8 atoms): 15 s on 4 vCPUs (AMD EPYC).", "r²SCAN single point, 18 runs: from 6 s (8 atoms, 48 k-points, light settings) to 20 s (16 atoms, 24 k-points, spin-polarised, light settings) on 4 vCPUs (Intel Xeon), summing to 3.3 min.", "r²SCAN single point, 5 runs (spin-polarised): from 7 s (16 atoms, 32 k-points, light settings) to 13 s (32 atoms, 12 k-points, light settings) on 16 vCPUs (Intel Xeon), summing to 48 s.", "r²SCAN relaxation, 3 runs (8 atoms): from 8 s (63 k-points, spin-polarised, 7 steps) to 10 s (63 k-points, spin-polarised, 6 steps) on 16 vCPUs (Intel Xeon), summing to 26 s.", "r²SCAN relaxation (8 atoms, 63 k-points, 12 steps): 19 s on 4 vCPUs (Intel Xeon).", "r²SCAN single point with band energies, 2 runs (8 atoms, 256 k-points, spin-polarised): 13 s (bands at 55 k-points) and 16 s (bands at 131 k-points) on 16 vCPUs (Intel Xeon).", "Together these used 43 vCPU-minutes."]}}